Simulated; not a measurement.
{"formula": "C24H30N6O6S4", "space_group": "P-1", "property": "orbital make-up of the electronic states", "method": {"name": "r²SCAN+rVV10, with Löwdin's projections of the states", "program": "our DFT code", "known_error": "In our tests on 61 crystals, our DFT code and VASP agreed within 0.05 eV on a centre and 1 point on a share nine times in ten, but another choice of orbitals often changes a share by 10 to 60% of itself, and typically moves a centre by 0.1 eV, or by 0.3 for an early metal's d and 0.7 for a metal's p."}, "notes": ["Our DFT code projects the states on free atoms' orbitals, made orthogonal by Löwdin's method, and our own script averages over energy, so counts and shares are approximate.", "A shell's centre is the mean energy of the middle 80% of its filled states, over all its element's atoms, and its marks are the means around their 10% and 90% points. Its count includes its share of the bonds, so a formally empty shell has one too.", "Energies are from the valence-band top, and states are counted down to −12 eV. A shell may have gaps between its marks, so its centre is a mean and needn't be a level. Weight in a distant band can pull a mark far out, and the centre too.", "The shares of the highest filled and the lowest empty state are means over any states that are degenerate with them. Those within 0.3 eV can differ, since a flatter band nearby can outweigh that state.", "The rest of the states lies in shells that aren't named, such as most elements' outer s, or in no orbital, as between the atoms.", "The remaining notes are on the crystal's structure and ground state.", "In a crystal of molecules, the gap in r²SCAN+rVV10 was typically 35 to 45% narrower than by G₀W₀ in our tests."], "caution": "Some of these results are doubtful; see the notes after them.", "values": {"filled_shells": {"C 2p": {"electrons_per_atom": 2.8, "centre_eV": -5.06, "lower_mark_eV": -9.5, "upper_mark_eV": -1.3}, "H 1s": {"electrons_per_atom": 0.6, "centre_eV": -6.92, "lower_mark_eV": -10.5, "upper_mark_eV": -3.6}, "O 2p": {"electrons_per_atom": 4.9, "centre_eV": -3.94, "lower_mark_eV": -7.7, "upper_mark_eV": -1.8}, "N 2p": {"electrons_per_atom": 4.2, "centre_eV": -6.02, "lower_mark_eV": -10.5, "upper_mark_eV": -1.6}, "S 3p": {"electrons_per_atom": 2.6, "centre_eV": -4.63, "lower_mark_eV": -8.6, "upper_mark_eV": -1.3}}, "shares_within_0.3_eV_of_the_valence_band_top_percent": {"C 2p": 95, "S 3p": 4, "the rest": 1}, "shares_within_0.3_eV_of_the_conduction_band_bottom_percent": {"C 2p": 75, "S 3p": 19, "H 1s": 1, "the rest": 5}, "shares_of_the_highest_filled_state_percent": {"C 2p": 95, "S 3p": 3, "the rest": 1}, "shares_of_the_lowest_empty_state_percent": {"C 2p": 76, "S 3p": 18, "H 1s": 1, "the rest": 5}}, "structure": {"cell": {"a": 6.058, "b": 7.22, "c": 15.892, "alpha": 96.37, "beta": 92.34, "gamma": 94.37}, "sites": [["C", "2i", 0.0026, 0.4899, 0.4544], ["C", "2i", 0.0371, 0.2532, 0.086], ["C", "2i", 0.1133, 0.4223, 0.316], ["C", "2i", 0.0921, 0.519, 0.7001], ["C", "2i", 0.1679, 0.4283, 0.4036], ["C", "2i", 0.2325, 0.0357, 0.7322], ["C", "2i", 0.2808, 0.9594, 0.6517], ["C", "2i", 0.35, 0.8895, 0.3292], ["C", "2i", 0.3944, 0.1507, 0.7813], ["C", "2i", 0.3955, 0.8129, 0.2486], ["C", "2i", 0.4675, 0.0711, 0.4699], ["C", "2i", 0.4886, -0.0032, 0.6198], ["H", "2i", 0.0313, 0.5351, 0.0838], ["H", "2i", 0.0904, 0.981, 0.091], ["H", "2i", 0.07, 0.0079, 0.7563], ["H", "2i", 0.1777, 0.5103, 0.7603], ["H", "2i", 0.1542, 0.8706, 0.6128], ["H", "2i", 0.2222, 0.3766, 0.2668], ["H", "2i", 0.1879, 0.8582, 0.3535], ["H", "2i", 0.2573, 0.9077, 0.9282], ["H", "2i", 0.276, 0.667, 0.9132], ["H", "2i", 0.2949, 0.4565, 0.0917], ["H", "2i", 0.2689, 0.7246, 0.2097], ["H", "2i", 0.3164, 0.1207, 0.0647], ["H", "2i", 0.3243, 0.39, 0.4288], ["H", "2i", 0.2919, 0.0927, 0.4762], ["H", "2i", 0.4374, 0.7951, 0.5098], ["O", "2i", 0.0954, 0.2299, 0.8895], ["O", "2i", 0.4181, 0.4504, 0.8885], ["O", "2i", 0.455, 0.1516, 0.9441], ["N", "2i", 0.1278, 0.4261, 0.0846], ["N", "2i", 0.1653, 0.1112, 0.0892], ["N", "2i", 0.182, 0.7775, 0.9128], ["S", "2i", 0.2193, 0.4557, 0.6082], ["S", "2i", 0.3369, 0.2523, 0.8835]], "relaxed_in": "r²SCAN+rVV10", "starting_structure": "a measured one from the Crystallography Open Database"}, "ground_state": {"method": "r²SCAN+rVV10", "program": "our DFT code", "energy_above_hull_meV_per_atom": 154, "magnetic_order": "none"}, "notes_on_the_results": {"notes": ["What a shell has below the lowest energy that is counted, as in the 2s bands of N, O and F, is left out, so its count can be short. That limit may run through a band here, so the marks and centres of H 1s and N 2p may depend on it."]}, "run_times": {"this_property": ["Our DFT code, r²SCAN+rVV10 single point with density of states (70 atoms, 48 k-points, 288-point k-mesh for the density of states): 4.8 min on 16 vCPUs (AMD EPYC)."]}}